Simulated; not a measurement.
{"material": "amorphous Si₆₈Al₂₃Ca₉ oxide", "family": "silicate glasses and oxynitrides", "design": {"base": "Si", "second": "Al", "second_percent": 23, "third": "Ca", "third_percent": 9, "fourth": null, "fourth_percent": 0, "nitrogen": 0}, "nominal_atomic_percent": {"Al": 8.23, "Ca": 3.22, "O": 64.22, "Si": 24.33}, "method": "One cell of this glass, which learned potentials quenched from the melt and DFT then relaxed. One cell's values scatter about the glass's. Springs kept the hot anions from pairing. So fast a quench leaves more disorder than a real glass has, and the composition may really crystallise or unmix. VASP then calculated the cells in r²SCAN+rVV10 at one k-point, without spin. A cell counts as relaxed if no force is over 0.15 eV/Å. A learned potential proposes how the ions follow a strain or a field, and directions in which it slides are pinned. That can leave one cell's modulus a fifth too high. The moduli are Voigt's averages, an upper bound. Neighbours are counted within 1.32 times the cation's usual distance to its three nearest anions, and their means are over the cations. The mean bond length averages each kind of bond's median. The formation energy is from the elements' crystals and molecules, whose runs had their own cutoff and k-meshes, with no correction. The electrons' responses are plain r²SCAN's. The spectrum is of independent electrons on a finer mesh, with the empty bands raised by HSE06's shift. Tauc's line is fitted where α is 30,000 to 200,000 per cm, and no gap is given where it ends well below the cells' lowest transitions. The index is at 633 nm, from ε∞ in a finite field, with that spectrum's dispersion.", "check_against_measurements": {"summary": "Against measurements on dense films and bulk glasses of oxides and oxynitrides, this method's mean error, and its root-mean-square error in a change, were: density 1% low and 5% (45 cases); Young's modulus 18% low and 21% (29 cases); index 1% high and 3% (34 cases); dielectric constant κ 3% low and 37% (76 cases); Tauc gap 13% low and 23% (31 cases, and 1 with no value). Over amorphous materials of all sorts, they were 1% high and 2% for 50 bond lengths, and 1% high and 13% for 53 coordination numbers. No formation energy or thermal conductivity was compared.", "properties": {"density": {"bar": "met", "least_change_taken_as_resolved": "12%"}, "Young's modulus": {"bar": "missed, with an error in a change of 21% (23% among films), against a bar of 11% and 64% for predicting no change", "least_change_taken_as_resolved": "26%"}, "refractive index": {"bar": "missed, with an error in a change of 4.1% among films, against a bar of 3.5% and 19% for predicting no change", "least_change_taken_as_resolved": "7%"}, "dielectric constant κ": {"bar": "missed, with an error in a change of 37% (45% among films), against a bar of 15% and 90% for predicting no change", "least_change_taken_as_resolved": "45%"}, "Tauc gap": {"bar": "missed, with an error in a change of 23%, against a bar of 9% and 39% for predicting no change", "least_change_taken_as_resolved": "26%"}, "mean bond length": {"bar": "missed, with an error in a change of 2.7% among films, against a bar of 2% and 22% for predicting no change", "least_change_taken_as_resolved": "4%"}, "mean coordination number": {"bar": "missed, with an error in a change of 13% (15% among films), against a bar of 10% and 69% for predicting no change", "least_change_taken_as_resolved": "17%"}}}, "atoms_in_the_cell": {"Al": 8, "Ca": 3, "O": 63, "Si": 24}, "density_g_per_cm3": 2.317, "youngs_modulus_gpa": 73.122, "mean_coordination": 4.257, "mean_bond_length_angstrom": 1.769, "formation_energy_ev_per_atom": -3.058, "bulk_modulus_gpa": 44.843, "shear_modulus_gpa": 29.767, "failures": [], "structure_from_the_learned_potential": {"cubic_cell_side_angstrom": 11.322, "positions_angstrom": {"Al": [[5.379, 8.218, 9.507], [5.052, 2.039, 6.52], [2.171, 8.222, 5.2], [6.896, 5.576, 10.724], [0.441, 5.143, 8.881], [6.402, 10.188, 10.971], [8.967, 2.541, 5.574], [3.442, 9.352, 0.527]], "Ca": [[7.41, 0.604, 8.163], [1.992, 10.284, 3.13], [8.477, 4.65, 8.088]], "O": [[0.912, 5.392, 7.227], [10.435, 2.634, 4.669], [6.839, 4.989, 1.024], [1.706, 6.331, 4.866], [6.985, 0.485, 10.497], [4.806, 7.99, 7.912], [3.577, 5.37, 0.201], [10.65, 0.205, 5.592], [1.633, 4.517, 9.932], [8.529, 8.158, 7.731], [5.879, 0.493, 6.208], [8.765, 0.111, 2.215], [5.758, 2.257, 8.176], [9.263, 2.219, 7.32], [7.76, 10.149, 6.172], [6.687, 4.296, 9.455], [10.847, 1.11, 9.05], [4.113, 9.51, 2.155], [9.207, 10.448, 8.885], [9.232, 4.444, 2.058], [4.08, 4.067, 9.262], [8.032, 4.023, 5.693], [2.325, 8.007, 6.937], [10.963, 6.505, 9.581], [4.153, 6.864, 2.391], [3.735, 8.587, 4.506], [4.755, 9.558, 10.644], [1.356, 8.168, 3.406], [1.549, 1.439, 4.812], [2.196, 3.849, 5.494], [8.558, 5.792, 10.14], [3.363, 1.805, 6.703], [6.41, 5.664, 4.44], [7.83, 2.609, 0.753], [2.119, 10.562, 0.655], [10.115, 8.973, 5.784], [7.907, 7.603, 5.298], [2.672, 7.821, 0.438], [1.289, 9.805, 5.274], [11.001, 0.68, 0.548], [0.194, 10.219, 7.638], [0.745, 2.327, 7.124], [10.834, 6.141, 3.335], [9.21, 8.295, 10.363], [7.095, 3.454, 3.22], [10.082, 6.646, 0.854], [11.26, 0.56, 3.107], [1.793, 5.86, 2.099], [7.041, 9.762, 1.186], [5.96, 6.954, 10.434], [8.049, 1.21, 5.034], [11.024, 9.871, 1.549], [6.114, 8.096, 3.452], [6.712, 10.719, 3.754], [6.2, 0.824, 1.607], [3.532, 5.786, 6.705], [8.334, 6.776, 2.878], [5.539, 3.266, 5.394], [6.936, 9.365, 9.438], [10.544, 3.834, 8.73], [0.25, 10.09, 10.141], [3.115, 6.564, 9.173], [5.422, 2.47, 10.863]], "Si": [[6.614, 1.663, 0.271], [8.573, 8.728, 6.189], [2.071, 5.314, 6.143], [10.746, 2.386, 8.048], [7.17, 7.011, 3.971], [3.454, 7.135, 7.665], [5.442, 3.263, 9.424], [7.053, 11.315, 5.217], [7.176, 10.971, 2.229], [9.772, 6.76, 10.593], [6.708, 4.088, 4.686], [9.624, 6.005, 2.268], [11.262, 10.099, 6.055], [2.019, 2.364, 6.093], [10.826, 10.831, 8.929], [3.055, 6.485, 1.252], [8.505, 8.974, 9.123], [10.323, 0.024, 1.9], [3.089, 5.14, 9.989], [11.273, 1.294, 4.555], [7.722, 3.899, 1.779], [0.55, 10.593, 0.301], [1.054, 6.602, 3.323], [4.53, 8.258, 3.15]]}}, "structure_relaxed_by_dft": {"cubic_cell_side_angstrom": 11.308, "positions_angstrom": {"Al": [[5.375, 8.214, 9.485], [5.043, 2.027, 6.521], [2.173, 8.234, 5.183], [6.893, 5.585, 10.72], [0.442, 5.15, 8.861], [6.386, 10.177, 10.95], [8.946, 2.536, 5.568], [3.428, 9.348, 0.519]], "Ca": [[7.429, 0.62, 8.134], [2.1, 10.347, 3.19], [8.451, 4.665, 8.072]], "O": [[0.933, 5.401, 7.214], [10.398, 2.614, 4.634], [6.834, 4.981, 1.025], [1.72, 6.343, 4.845], [6.984, 0.483, 10.484], [4.844, 7.956, 7.879], [3.576, 5.352, 0.196], [10.622, 0.213, 5.627], [1.635, 4.506, 9.902], [8.543, 8.138, 7.731], [5.851, 0.472, 6.218], [8.725, 0.097, 2.248], [5.769, 2.261, 8.159], [9.25, 2.222, 7.314], [7.753, 10.12, 6.17], [6.688, 4.3, 9.461], [10.851, 1.12, 9.046], [4.142, 9.508, 2.127], [9.196, 10.45, 8.875], [9.23, 4.447, 2.053], [4.083, 4.061, 9.23], [8.008, 4.015, 5.698], [2.351, 8.003, 6.914], [10.964, 6.514, 9.571], [4.15, 6.865, 2.387], [3.728, 8.626, 4.477], [4.738, 9.547, 10.615], [1.366, 8.194, 3.394], [1.528, 1.428, 4.797], [2.178, 3.846, 5.464], [8.548, 5.812, 10.13], [3.349, 1.806, 6.687], [6.388, 5.648, 4.421], [7.829, 2.596, 0.758], [2.09, 10.525, 0.711], [10.11, 8.953, 5.76], [7.901, 7.569, 5.303], [2.679, 7.809, 0.42], [1.296, 9.812, 5.28], [10.97, 0.66, 0.587], [0.193, 10.191, 7.639], [0.736, 2.341, 7.109], [10.824, 6.155, 3.34], [9.213, 8.308, 10.361], [7.104, 3.438, 3.222], [10.08, 6.65, 0.858], [11.223, 0.462, 3.14], [1.788, 5.871, 2.09], [7.015, 9.746, 1.181], [5.943, 6.949, 10.421], [8.019, 1.2, 5.059], [10.933, 9.798, 1.521], [6.116, 8.092, 3.456], [6.661, 10.705, 3.761], [6.168, 0.824, 1.607], [3.549, 5.776, 6.665], [8.323, 6.772, 2.873], [5.52, 3.243, 5.381], [6.928, 9.346, 9.426], [10.525, 3.851, 8.714], [0.261, 10.085, 10.136], [3.128, 6.547, 9.139], [5.415, 2.469, 10.847]], "Si": [[6.605, 1.658, 0.273], [8.571, 8.7, 6.185], [2.08, 5.315, 6.113], [10.731, 2.395, 8.045], [7.161, 6.994, 3.97], [3.478, 7.121, 7.634], [5.447, 3.262, 9.41], [7.027, 11.285, 5.225], [7.138, 10.949, 2.236], [9.772, 6.771, 10.584], [6.691, 4.073, 4.68], [9.618, 6.008, 2.27], [11.246, 10.086, 6.055], [2.003, 2.362, 6.071], [10.82, 10.824, 8.926], [3.057, 6.477, 1.242], [8.499, 8.972, 9.115], [10.277, 11.278, 1.917], [3.094, 5.128, 9.965], [11.234, 1.267, 4.547], [7.722, 3.89, 1.78], [0.523, 10.553, 0.331], [1.055, 6.626, 3.313], [4.54, 8.263, 3.133]]}}, "run_times": ["melt and quench on the learned potential PET-MAD-S 1.6 (with VASP's single points, to correct its pressure), 6 runs (98 to 100 atoms): 5,400 to 10,472 s each on 4 vCPUs (AMD EPYC, Intel Xeon).", "r²SCAN+rVV10 relaxation in VASP, 6 runs (98 to 100 atoms): 265 to 1,261 s each on 16 vCPUs (AMD EPYC).", "r²SCAN response to a field in VASP, 4 runs (98 to 100 atoms): 723 to 1,769 s each on 16 vCPUs (AMD EPYC, Intel Xeon).", "r²SCAN+rVV10 force constants in VASP, 4 runs (98 to 100 atoms): 626 to 726 s each on 16 vCPUs (AMD EPYC, Intel Xeon).", "r²SCAN+rVV10 elastic constants in VASP, 6 runs (98 to 100 atoms): 734 to 1,956 s each on 16 vCPUs (AMD EPYC, Intel Xeon).", "HSE06 levels in VASP, 4 runs (98 to 100 atoms): 108 to 182 s each on 16 vCPUs (AMD EPYC, Intel Xeon).", "r²SCAN optical spectrum in VASP, 4 runs (98 to 100 atoms): 353 to 543 s each on 16 vCPUs (AMD EPYC, Intel Xeon).", "r²SCAN response to a field in VASP (again, by damped steps, as the Born charges had missed their sum rule), 2 runs (98 atoms): 1,464 to 1,921 s each on 16 vCPUs (Intel Xeon)."]}